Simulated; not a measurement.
{"formula": "RbNaCdCl4", "space_group": "P2_1/m", "property": "spin–orbit splittings at the band edges", "method": {"name": "r²SCAN with spin–orbit coupling", "program": "dft", "known_error": "In our tests on 11 semiconductors with no atom heavier than tellurium, r²SCAN's split-off energies were typically 5% under the measured ones (in Carrier and Wei, arXiv:cond-mat/0403409), while its gaps are usually too narrow, and its spin splittings have had only one test against measurement (Sakano et al., arXiv:1205.3005)."}, "notes": ["The bands, and so the gap, were made self-consistent with spin–orbit coupling, with no atom moved.", "The crystal has an inversion, which with time reversal keeps every level twofold, so no band's spins are split.", "Coordinates of k are in the reciprocal axes of the conventional cell.", "The remaining notes are on the crystal's structure and ground state.", "The gap of a halide in r²SCAN+rVV10 is typically 25 to 35% too narrow, by our tests."], "structure": {"cell": {"a": 6.907, "b": 6.975, "c": 8.7, "beta": 106.44}, "sites": [["Rb", "2e", 0.228, 0.25, 0.0462], ["Na", "2e", 0.2011, 0.25, 0.5496], ["Cd", "2e", 0.7528, 0.25, 0.6623], ["Cl", "2e", 0.5027, 0.25, 0.4022], ["Cl", "2e", 0.5839, 0.25, 0.8746], ["Cl", "4f", -0.0138, 0.4931, 0.2857]], "relaxed_in": "r²SCAN+rVV10", "starting_structure": "a calculated one from the Alexandria database"}, "values": {"r²SCAN_gap_without_the_coupling_eV": 4.42, "r²SCAN_gap_with_the_coupling_eV": 4.42, "valence_top_at": "near k = (0.21, 0, −0.31)", "conduction_bottom_at": "Γ", "valence_spin_splitting_meV": 0, "valence_spin_splitting_coefficient_α_eV_Å": 0, "conduction_spin_splitting_meV": 0, "conduction_spin_splitting_coefficient_α_eV_Å": 0}, "ground_state": {"method": "r²SCAN+rVV10", "program": "dft", "energy_above_hull_meV_per_atom": 95, "magnetic_order": "none"}, "notes_on_the_results": {"notes": ["Without the coupling, neither edge is a threefold level that lies clear of the other bands, so no split-off energy is given."]}, "run_times": {"this_property": ["r²SCAN single point, 2 runs (14 atoms): 15 s (24 k-points) and 28 s (96 k-points) on 4 vCPUs (Intel Xeon).", "r²SCAN single point with band energies (14 atoms, 24 k-points, bands at 76 k-points): 17 s on 16 vCPUs (Intel Xeon).", "r²SCAN single point with band energies (14 atoms, 24 k-points, bands at 16 k-points): 22 s on 4 vCPUs (Intel Xeon).", "r²SCAN+SOC single point with band energies (14 atoms, 24 k-points, with a search for the band edges over many further k-points): 14 s on 16 vCPUs (Intel Xeon).", "Together these used 13 vCPU-minutes."]}}